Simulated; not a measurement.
{"formula": "SrPtIn2", "space_group": "Cmcm", "property": "electron–phonon coupling and superconductivity", "method": {"name": "Harmonic phonons and their coupling to the electrons by linear response in r²SCAN, without spin–orbit coupling, and then the isotropic Eliashberg equations, with an assumed μ* of 0.13, the conventional value (arXiv:cond-mat/9604124), which we take at the phonons' root mean square energy", "program": "dft", "known_error": "In our tests on 39 superconductors it gave 0.3 to 5.5 times the measured transition temperature, and typically 1.3 times, on 20 its λ was typically 1.5 times the value inferred from experiment, and a few metals that hardly superconduct, or don't, got transitions of up to 12 K."}, "notes": ["The mesh of phonons stands for a supercell 11 Å wide. The electrons' smearing of 0.4 eV, with which the phonons were calculated, can hide a weak charge-density wave. For the sums over the Fermi surface, the phonons and their coupling were interpolated onto a much denser mesh.", "Spin–orbit coupling is left out, which may matter with Pt.", "A transition temperature of zero means that none was found down to 0.1 K."], "caution": "Some of these results are doubtful; see the notes after them.", "structure": {"cell": {"a": 4.492, "b": 11.007, "c": 7.953}, "sites": [["Sr", "4c", 0, 0.0606, 0.25], ["Pt", "4c", 0, 0.7796, 0.25], ["In", "8f", 0, 0.3469, 0.0542]], "relaxed_in": "r²SCAN", "starting_structure": "a calculated one from the Materials Project"}, "values": {"electron_phonon_coupling_lambda": 0.33, "lambda_by_the_element_that_moves": {"Sr": 0.07, "Pt": 0.1, "In": 0.16}, "three_lowest_branches_share_of_lambda_percent": 27, "most_strongly_coupled_share_of_the_zone_that_gives_half_of_lambda_percent": 47, "superconducting_temperature_K": 0.0, "superconducting_temperature_at_other_mu_star_K": {"0.10": 0.1, "0.16": 0}, "superconducting_temperature_anisotropic_K": 0.0, "sommerfeld_coefficient_with_phonon_enhancement_mJ_per_K2_per_mol_of_formula_units": 5.1, "states_of_both_spins_at_fermi_level_per_eV_per_atom": 0.4, "plasma_energy_eV": 4.3, "root_mean_square_fermi_speed_1e6_m_per_s": 0.65, "coupling_weighted_logarithmic_mean_phonon_energy_meV": 9.6, "coupling_weighted_root_mean_square_phonon_energy_meV": 11, "lambda_times_mean_square_phonon_energy_meV2": 43, "phonon_energy_below_which_half_of_lambda_lies_meV": 10, "highest_phonon_energy_meV": 20}, "ground_state": {"method": "r²SCAN", "program": "dft", "energy_above_hull_meV_per_atom": 0, "magnetic_order": "none"}, "notes_on_the_results": {"notes": ["With an eighth of the points on the mesh for the Fermi surface, λ comes out within 1%. The full mesh's density of states is within 3% of the converged one. The phonons' own mesh wasn't refined. At q = (0, 0, 0.5), q = (0, 1, 0), q = (0.5, 0.5, 0) and q = (0.5, 0.5, 0.5) in the reciprocal axes of the cell that is given, where a distortion would double the primitive cell, the phonons are merely interpolated, so an instability there could be missed."]}, "run_times": {"this_property": ["r²SCAN single point, 2 runs (8 atoms): 7 s (48 k-points) and 20 s (480 k-points) on 4 vCPUs (AMD EPYC).", "r²SCAN relaxation, 2 runs (8 atoms, 4 steps): 11 s (240 k-points) and 35 s (480 k-points) on 16 vCPUs.", "r²SCAN DFPT electron–phonon coupling with its ground state, Boltzmann resistivity and Eliashberg equations (8 atoms, 162 k-points, 6-point q-mesh, 3,072-point fine k- and q-mesh): 39 min on 60 vCPUs (Intel Xeon).", "Together these used 40 vCPU-hours."]}}